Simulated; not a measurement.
{"formula": "Cd2Sn2SbP3", "space_group": "C2", "property": "effective masses", "method": {"name": "r²SCAN+rVV10 without spin–orbit coupling or phonons, as the bare bands' conductivity masses, averaged over each edge's carriers at 300 K", "program": "The DFT code and BoltzTraP2 26.3.1", "known_error": "In our tests against HSE06 with spin–orbit coupling, r²SCAN's mean masses were 8% off for the electrons of 12 semiconductors and 13% off for the holes of nine, which were mostly too light."}, "notes": ["A carrier's mass is the harmonic mean over directions.", "The distance to the next band is the least at one k-point, among the states within 0.1 eV of the edge.", "A density-of-states mass gives the effective density of states at 300 K, and can lie under the conductivity mass where a band isn't parabolic.", "Spin–orbit coupling on its heavy atoms can change the masses markedly.", "The remaining notes are on the crystal's structure and ground state.", "The ground state's two gaps alone don't show whether spin–orbit coupling has inverted the bands."], "caution": "The crystal's structure or ground state is in some doubt; see the notes after the results.", "values": {"electron_mass_mₑ": 0.061, "electron_masses_by_direction_mₑ": {"at 10° from the normal to the bc plane": 0.055, "along b": 0.061, "at 10° from c": 0.069}, "electron_density_of_states_mass_mₑ": 0.055, "effective_density_of_conduction_states_at_300_K_per_cm3": 3.2e+17, "conduction_bottom_at": "Γ", "distance_to_the_next_conduction_band_eV": 1.07, "hole_mass_mₑ": 0.38, "hole_masses_by_direction_mₑ": {"at 12° from the normal to the bc plane": 0.31, "along b": 0.4, "at 12° from c": 0.47}, "hole_density_of_states_mass_mₑ": 0.48, "effective_density_of_valence_states_at_300_K_per_cm3": 8.2e+18, "valence_top_at": "Γ", "distance_to_the_next_valence_band_eV": 0.04}, "structure": {"cell": {"a": 13.273, "b": 6.028, "c": 6.098, "beta": 116.65}, "sites": [["Cd", "4c", 0.1359, 0, 0.8631], ["Sn", "4c", 0.1285, 0.5331, 0.3906], ["Sb", "2a", 0, 0.2599, 0], ["P", "2b", 0, 0.7672, 0.5], ["P", "4c", 0.2505, 0.274, 0.7391]], "relaxed_in": "r²SCAN+rVV10", "starting_structure": "a calculated one from the Open Quantum Materials Database"}, "ground_state": {"method": "r²SCAN+rVV10", "program": "dft", "energy_above_hull_meV_per_atom": 25, "magnetic_order": "none"}, "notes_on_the_results": {"notes": ["The remaining notes are on the crystal's structure and ground state.", "In r²SCAN+rVV10, a gap as narrow as this crystal's is often half the real one, or less."]}, "run_times": {"this_property": ["r²SCAN+rVV10 single point with band energies, 5 runs (8 atoms, 120 k-points): from 16 s (bands at 271 k-points) to 32 s (bands at 280 k-points) on 16 vCPUs, summing to 1.9 min.", "BoltzTraP2, band interpolation and Boltzmann transport (8 atoms, 4 bands, 595 irreducible k-points): 4 s on 4 vCPUs (AMD EPYC).", "Together these used 31 vCPU-minutes."]}}